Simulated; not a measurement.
{"formula": "Li4CrOsO6", "space_group": "C2", "property": "magnetic ordering temperature, exchange couplings and magnons", "method": {"name": "r²SCAN linear response, with a classical Monte Carlo", "program": "The DFT code and UppASD 6.0.2"}, "notes": ["The spins are turned slightly, with all the electrons free to relax, and the energy is mapped on E = −Σ J e·e over pairs of unit vectors, so a positive J favours parallel spins.", "The magnons are from linear spin-wave theory without anisotropy.", "The response leaves out the U with which the crystal was relaxed.", "The Curie–Weiss temperature is much rougher than an ordering temperature, and can have the wrong sign where couplings compete.", "A coupling's neighbours are the number of such pairs that an atom of its first site has, on average.", "With the same couplings, quantum spins S would have mean-field and Curie–Weiss temperatures (S + 1)/S times as large as these classical ones.", "An element's sites are numbered as they come in the structure.", "The values leave out spin–orbit coupling.", "The remaining notes are on the crystal's structure and ground state.", "With spin–orbit coupling a gap in r²SCAN+U is usually too narrow, so it needn't be nearer the real one than the gap without.", "The magnetic orders were compared without spin–orbit coupling, which is strong on Os, and can change which is lowest.", "r²SCAN+U can choose the wrong magnetic order, or give one to a crystal that really has none."], "caution": "The crystal's structure or ground state is in some doubt; see the notes after the results.", "structure": {"cell": {"a": 5.049, "b": 8.726, "c": 5.09, "beta": 109.48}, "sites": [["Li", "2a", 0, 0, 0], ["Li", "2a", 0, 0.3184, 0], ["Li", "2a", 0, 0.6633, 0], ["Li", "2b", 0, 0.16, 0.5], ["Cr", "2b", 0, 0.8272, 0.5], ["Os", "2b", 0, 0.4934, 0.5], ["O", "4c", 0.2292, 0.6591, 0.7344], ["O", "4c", 0.2459, 0.4865, 0.2694], ["O", "4c", 0.2498, 0.8356, 0.2685]], "relaxed_in": "r²SCAN+U (U = 1 eV on Cr)", "starting_structure": "a calculated one from the Open Quantum Materials Database"}, "values": {"neel_temperature_K": 134, "mean_field_temperature_K": 264, "curie_weiss_temperature_K": -268, "model_keeps_the_order": true, "magnon_bandwidth_meV": 49, "fastest_magnon_speed_km_per_s": 16, "slowest_magnon_speed_km_per_s": 4.6, "mean_spins_with_what_they_induce_μB": {"Cr": 2.85, "Os": 2.84}, "chief_couplings": [{"pair": "Cr–Os", "distance_Å": 2.91, "neighbours": 3, "spins": "opposed", "J_meV": -21.3}, {"pair": "Cr–Os", "distance_Å": 5.83, "neighbours": 2, "spins": "opposed", "J_meV": -0.9}, {"pair": "Cr–Cr", "distance_Å": 5.04, "neighbours": 6, "spins": "parallel", "J_meV": 0.34}, {"pair": "Os–Os", "distance_Å": 5.85, "neighbours": 2, "spins": "opposed", "J_meV": -1.1}]}, "ground_state": {"method": "r²SCAN+U", "program": "dft", "energy_above_hull_meV_per_atom": 0, "magnetic_order": "antiferromagnetic"}, "notes_on_the_results": {"notes": ["In this calculation it is an insulator. The moments on O1 (0.10 μB), O2 (0.12 μB) and O3 (0.11 μB) count as induced, and not as spins. Induced moments are by Hirshfeld's partitioning.", "All of one atom's couplings add up to: Cr +67.8, Os +68.6 meV. In such a sum each counts as positive where it favours this order. The model fades them out between 7 and 14 Å, and each sum is of the faded ones, though the chief couplings are given whole. In the model, parallel spins lie 69 meV per spin above this order, with the structure held.", "In the model this order is stable against every small turn, so no spiral, canting or other order lies lower.", "The response is on a k-mesh of 108 points, with a smearing of 0.05 eV.", "Moments on 4d and 5d elements, here Os, often shrink when they're turned far, which this model leaves out.", "For Cr, Mn, Fe and Ni, r²SCAN's couplings are usually too strong (judging by Alaei et al., arXiv:2504.15764). Classical spins order too low, which partly hides that in the temperature.", "The remaining notes are on the crystal's structure and ground state.", "The crystal has moments on Os, which has no U, and in our tests on such compounds the gap in r²SCAN+U was typically a third of HSE06's."]}, "run_times": {"this_property": ["r²SCAN single point (24 atoms, 75 k-points, spin-polarised, light settings): 12 s on 16 vCPUs (AMD EPYC).", "r²SCAN single point with exchange couplings (24 atoms, 108 k-points, spin-polarised): 3.3 min on 16 vCPUs (Intel Xeon).", "UppASD, classical Heisenberg Monte Carlo temperature scan with the model's ground state and spin waves (4 spins and 426 couplings per cell, supercells of some thousands of spins): 2.8 min on 2 vCPUs (AMD EPYC).", "Together these used 62 vCPU-minutes."]}}